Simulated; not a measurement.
{"formula": "C14H14CoN2O8", "space_group": "P-1", "property": "surface energy and band edges", "of": {"face": "(1 0 1)", "terminations": ["H (out of CH), with O (out of CO) at 0.66 Å, C (out of CHN) at 0.99 Å, O (out of CoO2) at 1.32 Å, HN (out of CHN) at 1.44 Å, C (out of CO) at 1.83 Å, C (out of CH) at 2.45 Å, CH2O (out of CH2O2) at 2.66 Å, H at 2.85 Å, C at 3.12 Å, C at 3.48 Å, C2H (out of C2H2) at 3.59 Å and C at 3.72 Å beneath it as cut", "H (out of C3H2), with O (out of CH2O2) at 0.94 Å, H (out of CH) at 1.13 Å, H at 1.33 Å, O (out of CO) at 1.79 Å, C (out of CHN) at 2.12 Å, CoO (out of CoO2) at 2.42 Å, HN (out of CHN) at 2.57 Å, C (out of CO) at 2.96 Å, H at 3.45 Å, C (out of CH) at 3.58 Å and CH2O2 at 3.80 Å beneath it as cut"]}, "method": {"name": "r²SCAN+rVV10 on a slab", "program": "dft"}, "notes": ["The cut isn't flat, but goes round some atoms.", "The cut breaks 2.8 Co–O (2.06 to 2.07 Å) bonds per nm², besides 5.5 H···O (1.65 to 1.72 Å) hydrogen bonds, for the two new faces together.", "The slab's two sides differ, so its energy and stress are their means, and any pair of numbers is in the order of the terminations.", "The slab is bare and stoichiometric. A learned potential (PET-OMat) chose its cut.", "The remaining notes are on the crystal's structure and ground state.", "Without a U, the gap in r²SCAN+rVV10 of a compound with moments on an open d shell can be several times too narrow.", "r²SCAN+rVV10 can choose the wrong magnetic order, or give one to a crystal that really has none."], "caution": "Some of these results are doubtful; see the notes after them.", "values": {"mean_surface_energy_J_per_m2": null, "ionisation_energy_eV": null, "electron_affinity_eV": null}, "structure": {"cell": {"a": 5.237, "b": 6.962, "c": 9.707, "alpha": 88.4, "beta": 83.15, "gamma": 75.44}, "sites": [["N", "2i", 0.1347, 0.3206, 0.8308], ["H", "2i", 0.2468, 0.5357, 0.0933], ["H", "2i", 0.2788, 0.0094, 0.4349], ["H", "2i", 0.3565, 0.3908, 0.3224], ["H", "2i", 0.3803, 0.8152, 0.8454], ["H", "2i", 0.446, 0.3125, 0.5113], ["H", "2i", 0.5177, 0.1861, 0.7498], ["H", "2i", 0.4761, 0.197, 0.0152], ["Co", "1a", 0, 0, 0], ["C", "2i", 0.0316, 0.4681, 0.5699], ["C", "2i", 0.0552, 0.9374, 0.691], ["C", "2i", 0.0677, 0.0183, 0.4405], ["C", "2i", 0.1058, 0.5592, 0.1856], ["C", "2i", 0.1599, 0.4845, 0.3143], ["C", "2i", 0.2843, 0.3548, 0.5942], ["C", "2i", 0.3318, 0.2823, 0.7244], ["O", "2i", 0.1033, 0.0117, 0.1988], ["O", "2i", 0.1749, 0.2317, 0.9515], ["O", "2i", 0.3009, 0.8609, 0.6857], ["O", "2i", 0.3609, 0.7941, 0.9475]], "relaxed_in": "r²SCAN+rVV10", "starting_structure": "a measured one from the Crystallography Open Database", "slab": {"atoms": 234, "thickness_A": 28.1, "surface_cell": {"a": 6.96, "b": 10.47, "gamma": 84.3}}}, "ground_state": {"method": "r²SCAN+rVV10", "program": "dft", "energy_above_hull_meV_per_atom": 268, "magnetic_order": "antiferromagnetic"}, "notes_on_the_results": {"notes": ["As cut, the slab seems to have an electric field inside, from a polar cut or from charge that passes between its sides, and it wasn't relaxed. Another termination of this face needn't have one. Such a field tilts a slab's levels, and makes its energy depend on its thickness. So its figures are unreliable, and none is given as a value.", "The remaining notes are on the crystal's structure and ground state.", "Its volume ends 6% smaller than in the measured structure from which it began. The calculation leaves out thermal and zero-point expansion."], "on_the_method": {"known_error": "None applies, since it gives no value."}}, "run_times": {"this_property": ["The learned potential PET-OMat, first guess at the structure, which DFT may not use (78 atoms): 32 s on 4 vCPUs (AMD EPYC).", "The learned potential PET-OMat, screening and relaxations of candidate slabs, 8 runs: from 7 s (at most 96 atoms) to 18 min (at most 200 atoms, 5 faces) on 16 vCPUs (AMD EPYC), summing to 43 min.", "r²SCAN+rVV10 single point, 16 runs (spin-polarised): from 44 s (78 atoms, 63 k-points) to 17 min (234 atoms, 15 k-points, cell with vacuum) on 16 vCPUs (AMD EPYC), summing to 97 min.", "r²SCAN+rVV10 single point, 3 runs (234 atoms, spin-polarised, cell with vacuum): from 16 min to 22 min (both of those: 40 k-points) on 32 vCPUs, summing to 56 min.", "r²SCAN+rVV10 relaxation in a fixed cell, 2 runs (12 k-points, spin-polarised, cell with vacuum): 7.0 min (156 atoms, 13 steps) and 11 min (234 atoms, 8 steps) on 16 vCPUs (AMD EPYC).", "r²SCAN+rVV10 single point with band energies, 3 runs (spin-polarised): from 20 s (78 atoms, 12 k-points, bands at 1 k-point) to 12 min (234 atoms, 15 k-points, bands at 17 k-points, cell with vacuum) on 16 vCPUs (AMD EPYC), summing to 13 min.", "HSE06 single point with band energies (78 atoms, 12 k-points, bands at 2 k-points, spin-polarised): 2.4 min on 32 vCPUs (AMD EPYC).", "HSE06 single point (156 atoms, 6 k-points, spin-polarised, cell with vacuum): 16 min on 16 vCPUs (AMD EPYC).", "Together these used 81 vCPU-hours.", "These runs were for 5 cuts of its faces together."]}}